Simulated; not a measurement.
{"formula": "MnTcO4F", "space_group": "C2/m", "property": "electric field gradients and quadrupole couplings", "method": {"name": "r²SCAN+U (U = 1.7 eV on Mn)", "program": "dft", "known_error": "In our tests on 74 crystals, none a known magnet or with a U, 83 quadrupole couplings lay typically 10% from the measured ones, but small ones can be far off, and in four salts with nearly degenerate d orbitals Fe's Mössbauer splittings were mostly 1.6 to 3 times too large."}, "notes": ["The gradients are for atoms at rest. Vzz is the tensor's principal value of largest size. A coupling is the size of eQVzz/h, for the isotope's tabulated quadrupole moment Q (Stone, IAEA, INDC(NDS)-0833, 2021). A site's number counts its element's sites in the structure's order.", "The gradients are those of the magnetic state, whose order, uneven filling of the orbitals or slight distortion can give a site a gradient or an asymmetry that the structure's symmetry forbids. Where it makes a site's atoms differ, the largest is given. An NQR line leaves out the hyperfine field of that order, which would split it.", "The remaining notes are on the crystal's structure and ground state.", "In our tests on oxides, the gap in r²SCAN with a U missed measured ones by 0.5 eV on average, and was about as often too wide as too narrow.", "r²SCAN+U can choose the wrong magnetic order, or give one to a crystal that really has none."], "caution": "Some of these results are doubtful; see the notes after them.", "values": {"sites": {"Mn": {"Vzz_1e21_V_per_m2": 3.01, "asymmetry": 0.82, "Vzz_axis": "along b (towards a neighbouring O)", "isotope": "55Mn", "quadrupole_coupling_size_MHz": 24.0, "highest_NQR_line_MHz": 6.54}, "Tc": {"Vzz_1e21_V_per_m2": -0.76, "asymmetry": 0.82, "isotope": "99Tc", "quadrupole_coupling_size_MHz": 2.38, "highest_NQR_line_MHz": 0.375}, "O1": {"Vzz_1e21_V_per_m2": 4.41, "asymmetry": 0.06, "isotope": "17O", "quadrupole_coupling_size_MHz": 2.73, "highest_NQR_line_MHz": 0.818}, "O2": {"Vzz_1e21_V_per_m2": 4.76, "asymmetry": 0.13, "isotope": "17O", "quadrupole_coupling_size_MHz": 2.95, "highest_NQR_line_MHz": 0.882}, "O3": {"Vzz_1e21_V_per_m2": 4.53, "asymmetry": 0.06, "isotope": "17O", "quadrupole_coupling_size_MHz": 2.8, "highest_NQR_line_MHz": 0.84}, "F": {"Vzz_1e21_V_per_m2": 4.63, "asymmetry": 0.99}}}, "structure": {"cell": {"a": 8.792, "b": 7.122, "c": 8.083, "beta": 116.47}, "sites": [["Mn", "4i", 0.1683, 0, 0.1804], ["Tc", "4i", 0.3592, 0, 0.7007], ["O", "4i", 0.2166, 0, 0.47], ["O", "4i", 0.4376, 0, 0.2793], ["O", "8j", 0.1694, 0.3032, 0.1949], ["F", "4i", 0.0871, 0, 0.9033]], "relaxed_in": "r²SCAN+U (U = 1.7 eV on Mn)", "starting_structure": "a calculated one from the Alexandria database"}, "ground_state": {"method": "r²SCAN+U", "program": "dft", "energy_above_hull_meV_per_atom": 37, "magnetic_order": "antiferromagnetic"}, "notes_on_the_results": {"notes": ["By Löwdin's projections, Mn's d orbitals hold 5.14 electrons, and dxy + dx²−y² − (dxz + dyz)/2 − dz² is +0.03, with z along the axis of Vzz. These counts move charge from anions to cations, so they compare only between sites with like neighbours, and to about 0.03 electron. A positive imbalance makes Vzz more positive, but uneven p orbitals, which aren't counted, often outweigh it.", "Where the asymmetry is near 1, Vzz's sign and axis say little."]}, "run_times": {"this_property": ["r²SCAN+U single point with electric field gradients (28 atoms, 90 k-points, spin-polarised): 62 s on 16 vCPUs (Intel Xeon).", "r²SCAN+U single point (28 atoms, 90 k-points, spin-polarised): 71 s on 16 vCPUs (Intel Xeon).", "Together these used 35 vCPU-minutes."]}}